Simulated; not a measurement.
{"formula": "ScRu3Ga2", "space_group": "Cmmm", "property": "electric field gradients and quadrupole couplings", "method": {"name": "r²SCAN", "program": "dft", "known_error": "In our tests on 74 crystals, none a known magnet or with a U, 83 quadrupole couplings lay typically 10% from the measured ones, but small ones can be far off, and in four salts with nearly degenerate d orbitals Fe's Mössbauer splittings were mostly 1.6 to 3 times too large."}, "notes": ["The gradients are for atoms at rest. Vzz is the tensor's principal value of largest size. A coupling is the size of eQVzz/h, for the isotope's tabulated quadrupole moment Q (Stone, IAEA, INDC(NDS)-0833, 2021). A site's number counts its element's sites in the structure's order.", "The gradients are those of the magnetic state, whose order, uneven filling of the orbitals or slight distortion can give a site a gradient or an asymmetry that the structure's symmetry forbids. Where it makes a site's atoms differ, the largest is given. An NQR line leaves out the hyperfine field of that order, which would split it."], "caution": "Some of these results are doubtful; see the notes after them.", "values": {"sites": {"Sc": {"Vzz_1e21_V_per_m2": -1.1, "asymmetry": 0.71, "isotope": "45Sc", "quadrupole_coupling_size_MHz": 5.83, "highest_NQR_line_MHz": 1.18}, "Ru1": {"Vzz_1e21_V_per_m2": 9.19, "asymmetry": 0.18, "isotope": "101Ru", "quadrupole_coupling_size_MHz": 102, "highest_NQR_line_MHz": 30.5}, "Ru2": {"Vzz_1e21_V_per_m2": 2.78, "asymmetry": 0.71, "isotope": "101Ru", "quadrupole_coupling_size_MHz": 30.9, "highest_NQR_line_MHz": 8.57}, "Ga": {"Vzz_1e21_V_per_m2": -2.18, "asymmetry": 0.51, "Vzz_axis": "along b", "isotope": "69Ga", "quadrupole_coupling_size_MHz": 9.01, "highest_NQR_line_MHz": 4.7}}}, "structure": {"cell": {"a": 4.29, "b": 12.914, "c": 3.126}, "sites": [["Sc", "2a", 0, 0, 0], ["Ru", "2c", 0.5, 0, 0.5], ["Ru", "4j", 0, 0.1814, 0.5], ["Ga", "4i", 0, 0.3418, 0]], "relaxed_in": "r²SCAN", "starting_structure": "a calculated one from the Alexandria database"}, "ground_state": {"method": "r²SCAN", "program": "dft", "energy_above_hull_meV_per_atom": 7, "magnetic_order": "ferromagnetic", "kind_of_order_is_decided_in_this_method": false}, "notes_on_the_results": {"notes": ["By Löwdin's projections, Ga's p orbital along the axis of Vzz holds 0.79 electrons, and the two across it 0.76 each on average. These counts move charge from anions to cations, so they compare only between sites with like neighbours, and to about 0.03 electron. In our tests an imbalance of under 0.2 electron followed the gradient poorly.", "At Sc, Ru1 and Ru2, a coarser mesh of k-points may change the gradient by up to a quarter, or by 0.04 × 10²¹ V/m² where it is small.", "The remaining notes are on the crystal's structure and ground state.", "The crystal lies 7 meV per atom above another structure of this formula, one built by analogy with a form of HfRu₃Ga₂, in space group P-3m1.", "The magnetic order is undecided, since the lowest states are too close to rank with confidence. DFT often gives a metal weak moments that the real one lacks, so this one's may not be real.", "The ground state leaves out spin–orbit coupling, which is strong on Ru, and can change or remove the moments, and with them the order and any gap."]}, "run_times": {"this_property": ["r²SCAN single point with electric field gradients, 2 runs (6 atoms, spin-polarised): 37 s (2,176 k-points) and 46 s (4,480 k-points) on 16 vCPUs (AMD EPYC).", "r²SCAN single point (6 atoms, 960 k-points, spin-polarised): 77 s on 4 vCPUs (AMD EPYC).", "Together these used 27 vCPU-minutes."]}}